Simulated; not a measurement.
{"formula": "NbV5Sb2", "space_group": "P-4m2", "property": "plasma frequency and Fermi velocity", "method": {"name": "r²SCAN", "program": "The DFT code and BoltzTraP2 26.3.1", "known_error": "In our tests on 28 metals, its plasma frequencies missed the measured ones by 13% in the median and were mostly too high, most of all in the magnets Fe and FeSn, at 1.7 and 2.6 times the measured."}, "notes": ["BoltzTraP2 interpolated the bands from 2625 irreducible k-points. The sums over the Fermi surface are at 300 K, without spin–orbit coupling. The plasma frequency is Drude's, unscreened. All electrons are taken to have one mean free path λ, which isn't calculated. Correlations that make electrons heavier are left out."], "values": {"plasma_frequency_eV": 1.77, "rms_fermi_velocity_1e5_m_per_s": 2.18, "resistivity_times_mean_free_path_1e-16_ohm_m2": 36.6, "lowest_plasma_frequency_eV": 1.75, "highest_plasma_frequency_eV": 1.79, "resistivity_times_mean_free_path_along_best_axis_1e-16_ohm_m2": 36.6, "resistivity_times_mean_free_path_along_worst_axis_1e-16_ohm_m2": 36.6}, "structure": {"cell": {"a": 4.969, "c": 5.001}, "sites": [["Nb", "1a", 0, 0, 0], ["V", "1d", 0, 0, 0.5], ["V", "4k", 0.2501, 0.5, 0.2405], ["Sb", "2g", 0, 0.5, 0.7342]], "relaxed_in": "r²SCAN", "starting_structure": "a calculated one from the Open Quantum Materials Database"}, "ground_state": {"method": "r²SCAN", "program": "dft", "energy_above_hull_meV_per_atom": 35, "magnetic_order": "none"}, "notes_on_the_results": {"notes": ["The plasma frequency is 1.75 eV in the ab plane and 1.79 along c, with a root mean square of 1.77. On their own k-mesh, these sums have 0.39 states per eV and atom at the Fermi level."]}, "run_times": {"this_property": ["r²SCAN single point with band energies, 2 runs (8 atoms, 360 k-points): 15 s (bands at 70 k-points) and 25 s (bands at 168 k-points) on 4 vCPUs (AMD EPYC).", "r²SCAN single point with band energies, 8 runs (8 atoms, 360 k-points): from 13 s (bands at 392 k-points) to 40 s (bands at 1,313 k-points) on 16 vCPUs (AMD EPYC), summing to 2.6 min.", "BoltzTraP2, band interpolation and Boltzmann transport, 5 runs (8 atoms): from 5 s (9 bands, 70 irreducible k-points) to 66 s (10 bands, 2,625 irreducible k-points) on 4 vCPUs (AMD EPYC), summing to 99 s.", "Together these used 51 vCPU-minutes."]}}